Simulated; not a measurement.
{"formula": "TiOBr", "space_group": "Pmmn", "property": "altermagnetism and spin splitting", "method": {"name": "r²SCAN+U+rVV10 (U = 1.4 eV on Ti)", "program": "dft", "known_error": "Its classing of a given order agreed with a second analysis for all 137 antiferromagnets in our tests, so it is as sure as the calculated order and structure."}, "notes": ["These values belong to the calculated collinear order, which may well not be the real one, and another order would have others.", "In the calculated order, spins are opposed in half of the Ti–Ti pairs at 3.20 Å and in all at 3.52 Å. The real crystal's pattern can be another.", "The remaining notes are on the crystal's structure and ground state.", "r²SCAN+U+rVV10 can choose the wrong magnetic order, or give one to a crystal that really has none.", "A U can give moments to a compound with one d electron that really has none, as it does the metal SrVO₃, and VO₂, whose ions really pair."], "values": {"is_altermagnet": false, "largest_spin_moment_within_a_sphere_μB": 0.68}, "structure": {"origin_choice": 2, "cell": {"a": 3.522, "b": 3.777, "c": 8.504}, "sites": [["Ti", "2a", 0.25, 0.25, 0.1107], ["O", "2b", 0.25, 0.75, 0.0495], ["Br", "2b", 0.25, 0.75, 0.6705]], "relaxed_in": "r²SCAN+U+rVV10 (U = 1.4 eV on Ti)", "starting_structure": "a measured one from the Crystallography Open Database"}, "ground_state": {"method": "r²SCAN+U+rVV10", "program": "dft", "energy_above_hull_meV_per_atom": 0, "magnetic_order": "antiferromagnetic"}, "notes_on_the_results": {"notes": ["It isn't an altermagnet, since a translation takes one spin's atoms to the other's, which makes the two spins' bands the same at every k-point. None of the orders that were searched is one.", "The remaining notes are on the crystal's structure and ground state.", "The crystal's relaxation began in space group P2_1/m with 12 atoms in the primitive cell, and ended within 0.03 Å of the higher symmetry of space group Pmmn."]}}